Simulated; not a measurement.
{"step": "CH2OH* → CH2* + OH*", "face": "TaSi₂(10-12)", "about": "Part of a network of reactions for the thermal atomic layer deposition of TaSi2 on itself. The slab was cut from the crystal at rev-vdW-DF2's lattice (a = 4.800, c = 6.586 Å), and is 7.6 Å thick, with its lowest 52% of atoms held and Si outermost. In rev-vdW-DF2 it had the lowest surface energy of 24 endings of 6 low-index faces that aren't polar, each in its smallest cell, at chemical potentials midway between those of the film's equilibria with its two neighbouring solids. In rev-vdW-DF2's tests of this slab with Cl, CO and an adatom, a finer k-mesh than the energies' moved an energy of adsorption by up to 0.009 eV (0.6%), a wider cell (where the site was the same) by 0.01 eV (0.7%), and more held layers by 0.06 eV (3.8%), where the percentages are of those energies' mean size.", "method": "Plane-wave PAW DFT in our DFT code. rev-vdW-DF2 made the structures and vibrations, from starts that learned potentials proposed, and r²SCAN+rVV10, optB88-vdW and RPBE are single points on those structures. optB88-vdW is close kin to rev-vdW-DF2, so their agreement shows little, and RPBE has no dispersion, so it binds large fragments too weakly. A star marks what is adsorbed. Each fragment is alone in its cell on a clean face, where a film that grows is crowded and rough. Energies are electronic, with no zero-point energy unless they say so. The slab is Ta27Si60, with its lowest 45 atoms held, in a cell of 1.53 nm² by 22.5 Å, with a dipole correction. Its k-mesh is 2×2 shifted for structures and 3×3 shifted for energies, which are extrapolated from a Gaussian smearing of 0.2 eV. Each energy had a search for lower electronic states. rev-vdW-DF2's also tested for a magnet, and the other methods have spin only where it found one. Wavenumbers are with the slab held still, so by the reduced mass the stretch of a bond to one of its atoms is too low, by up to about half where that atom is much the lighter. Reactants and products are each at their lowest found, and apart, from runs that aren't among those timed here. Atoms count as bonded within 1.22 times the sum of their covalent radii plus 0.1 Å, and hollows of different stacking aren't told apart.", "search": "The learned potential PET-MAD began 18 scans and 40 guesses with the bonds half made, and refined the lowest, which it also tried at 24 other places. Another learned potential climbed from 32 copies of the lowest tops. DFT tried 2 of the lowest paths, and a lower one may exist. Moves between sites and conformers are taken to be faster than the step. One calculator jumped between all these structures, which is the likely cause of any warning on its trajectory's energy.", "known_errors": ["Against 15 barriers of small molecules on Ru, Rh, Ir and NiAl, derived from measurements (three are those of functionals that match molecular beams, one of them RPBE), the mean absolute error was 0.41 eV (46% of the mean size) in rev-vdW-DF2, 0.50 (55%) in r²SCAN+rVV10, 0.35 (39%) in optB88-vdW and 0.16 (18%) in RPBE. On average rev-vdW-DF2 put the 7 from the gas 0.56 eV (77%) too low, the 5 splittings on the surface 0.29 eV (31%) too low and the 3 recombinations 0.28 eV (22%) too high. In rev-vdW-DF2, 29 differences between them of over 0.2 eV (0.87 on average) were 58% off, and 86% had the right sign. So rev-vdW-DF2 missed our pass mark (0.2 eV and 25%, with differences under 50% off and 85% right in sign). RPBE met it. Trends between faces are barely tested. No measured case had a halogen, a precursor or a large ligand, or was on Mo or a silicide.", "A random 162 steps were searched again on PET-MAD alone, about three times as hard and from another seed. In rev-vdW-DF2 its top was over 0.1 eV lower (about 14% of a typical barrier) in 24, and that much higher in 11. Only 10 of the lower ones were converged saddles that lead to the products, and those were at most 0.5 eV lower.", "As a test of the program alone, VASP made r²SCAN+rVV10 single points on the same structures for 1099 steps of smaller fragments without spin. Its barriers differed from our DFT code's by a mean 0.004 eV (0.6% of their mean size), and by at most 0.03."], "outcome": "The top is a saddle that was converged on DFT's forces, with a negative curvature along its mode. DFT relaxations from its two sides gave the structures before and after it. Those could stop at 0.05 eV/Å, so either may be a shelf and no true minimum.", "top_above_the_reactants_eV": {"rev-vdW-DF2": 0.77, "r²SCAN+rVV10": 0.83, "optB88-vdW": 0.75, "RPBE": 0.78, "range": "0.08 eV, 10% of their mean size (0.08 eV without RPBE)"}, "reaction_energy_eV": {"rev-vdW-DF2": -1.2, "r²SCAN+rVV10": -1.31, "optB88-vdW": -1.22, "RPBE": -1.09, "range": "0.22 eV, 18% of their mean size (0.11 eV without RPBE)", "signs": "agree"}, "rates": {"about": "By transition-state theory, at kT/h over the highest in free energy of the top and the two sides, with no tunnelling, diffusion or count of equivalent paths. Where two fragments meet, a constant is per site, and is to be multiplied by both coverages. The adsorbate's atoms vibrate harmonically on a rigid slab, with imaginary modes and those under 50 cm⁻¹ raised to that, which understates the entropy of what is loosely bound.", "°C": [200, 300, 400], "forward": {"rev-vdW-DF2_zero_point_change_to_the_top_eV": -0.08, "rev-vdW-DF2_prefactor_over_the_top_at_300_°C_per_s": "1.1e+13", "log10_rate_constant_per_s": {"rev-vdW-DF2": [5.7, 7.0, 8.0], "r²SCAN+rVV10": [5.0, 6.5, 7.5], "optB88-vdW": [5.8, 7.2, 8.1], "RPBE": [5.5, 6.9, 7.9], "range": [0.8, 0.7, 0.6], "range_without_RPBE": [0.8, 0.7, 0.6]}}, "backward": {"rev-vdW-DF2_zero_point_change_to_the_top_eV": 0.02, "rev-vdW-DF2_prefactor_over_the_top_at_300_°C_per_s": "1.4e+13", "log10_rate_constant_per_s": {"rev-vdW-DF2": [-8.1, -4.3, -1.7], "r²SCAN+rVV10": [-9.9, -5.8, -3.0], "optB88-vdW": [-8.1, -4.4, -1.8], "RPBE": [-7.0, -3.5, -1.0], "range": [2.9, 2.3, 2.0], "range_without_RPBE": [1.8, 1.5, 1.3]}}}, "in_rev-vdW-DF2": {"apart": {"CH2OH*": "C to 1 Si; O to 1 Ta", "CH2*": "C to 1 Si and 2 Ta; H to 1 Ta", "OH*": "O to 1 Si and 1 Ta"}, "along_the_path": {"before": {"eV_against_the_top_on_the_structures_mesh": -0.08, "parting_C1–O4_Å": 1.56, "bonded": "C to 1 Ta; O to 1 Si"}, "top": {"eV_against_the_top_on_the_structures_mesh": 0.0, "parting_C1–O4_Å": 1.84, "bonded": "C to 1 Ta; O to 1 Si"}, "after": {"eV_against_the_top_on_the_structures_mesh": -1.65, "parting_C1–O4_Å": 3.52, "bonded": "C to 1 Si and 2 Ta; H to 1 Ta; O to 1 Si"}}, "at_the_top": {"bonds_to_the_slab_Å": {"C1–Ta(s)": [2.22], "O4–Si(s)": [1.77]}, "own_bonds_Å": {"C1–H2": 1.1, "C1–H3": 1.1, "O4–H5": 0.98}, "bader_charge_e": -0.85, "bader_charges_e": {"C1": -0.27, "H2": 0.06, "H3": 0.03, "O4": -1.23, "H5": 0.57}, "work_function_eV": {"clean": 4.94, "with_it": 4.56}, "d_band_centre_of_the_bonded_atoms_when_clean_eV": 0.61, "largest_move_of_a_slab_atom_Å": 0.16, "wavenumbers_cm-1": "364i 127 181 190 426 455 550 590 903 934 1114 1324 2961 3044 3548", "structure_Å": "C1 0.00 0.00 0.87; H2 0.26 -0.62 1.74; H3 -0.91 0.59 1.07; O4 1.15 1.39 1.25; H5 0.82 2.08 1.86; Ta(s) 0.54 -0.72 -1.16; Si(s) 1.46 1.88 -0.42"}}, "doubts": ["Some of these results are doubtful; see the notes after them."], "notes_on_the_results": {"doubts": ["CH2* moves an atom of the slab by 0.92 Å, so it doesn't simply lie on the face as that was cut."]}, "run_times": ["a search for a fragment's poses with the learned potential PET-MAD (92 atoms): 179 s on 16 vCPUs (AMD EPYC).", "a search for a step's saddles with the learned potential PET-MAD (92 atoms): 805 s on 16 vCPUs (Intel Xeon).", "rev-vdW-DF2 search for a saddle and its ends in our DFT code, with the learned potential PET-MAD choosing the steps (92 atoms): 999 s on 16 vCPUs (AMD EPYC).", "rev-vdW-DF2 relaxation of a slab in our DFT code (87 atoms): 36 s on 16 vCPUs (AMD EPYC).", "rev-vdW-DF2 single point on a slab in our DFT code, with a search for lower electronic states, 3 runs (87 to 92 atoms): 24 to 321 s each on 16 vCPUs (AMD EPYC).", "r²SCAN+rVV10 single point on a slab in our DFT code, with a search for lower electronic states, 2 runs (87 to 92 atoms): 109 to 188 s each on 16 vCPUs (AMD EPYC).", "optB88-vdW single point on a slab in our DFT code, with a search for lower electronic states, 2 runs (87 to 92 atoms): 45 to 74 s each on 16 vCPUs (AMD EPYC).", "RPBE single point on a slab in our DFT code, with a search for lower electronic states, 2 runs (87 to 92 atoms): 39 to 89 s each on 16 vCPUs (AMD EPYC).", "searches for saddles and their ends with a learned potential, and not DFT (92 atoms): 6 s on one shared H100.", "rev-vdW-DF2 force constants of an adsorbate by finite differences in our DFT code (92 atoms): 650 s on 16 vCPUs (AMD EPYC)."]}